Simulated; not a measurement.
{"formula": "CsCdInTe3", "space_group": "C2/c", "property": "the gap in a hybrid made for molecules, with unscreened exchange at long range", "method": {"name": "a long-range corrected hybrid, starting from the crystal as relaxed in r²SCAN+rVV10", "program": "dft", "settings": {"hybrid": "CAM-B3LYP"}, "run_in": "CAM-B3LYP", "as_run": ["The DFT code calculated the crystal as relaxed in r²SCAN+rVV10, with no atom moved, in CAM-B3LYP, which has 19% exact exchange at short range and 65% at long range, with parameters fitted to molecules."], "in_general": "CAM-B3LYP (Yanai et al., 2004) and LC-ωPBE (Vydrov and Scuseria, 2006) lack a crystal's screening. Spin–orbit coupling and zero-point motion are left out. Allowing for those, in our tests CAM-B3LYP's gaps were 1 to 3 eV too wide in semiconductors and main-group oxides, and LC-ωPBE's 4 to 5, reaching 5 and 7 with partly filled d shells. CAM-B3LYP was within about 1 eV in alkali halides and alkaline-earth fluorides. The DFT code gives the levels and the moments. Our own scripts find the band edges, taking levels between the k-mesh's points from a like hybrid of shorter range.", "caveats": ["Spin–orbit coupling, which is left out, may narrow this gap. In our tests on 257 tellurides, pooled over methods from PBE and r²SCAN to hybrids and G₀W₀, it took 0.2 eV off the gap in the median, and up to 0.6."]}, "notes": ["The DFT code calculated the crystal as relaxed in r²SCAN+rVV10, with no atom moved, in CAM-B3LYP, which has 19% exact exchange at short range and 65% at long range, with parameters fitted to molecules."], "values": {"band_gap_by_CAM-B3LYP_in_eV": 4.51}, "structure": {"cell": {"a": 12.591, "b": 12.591, "c": 24.51, "beta": 97.37}, "sites": [["Cs", "8f", 0.0814, 0.312, 0.0769], ["Cs", "8f", 0.1679, 0.0628, 0.4232], ["Cd", "4e", 0, 0.4394, 0.25], ["Cd", "4e", 0, 0.9353, 0.25], ["Cd", "8f", 0.2479, 0.3126, 0.75], ["In", "8f", 0.0321, 0.3127, 0.8785], ["In", "8f", 0.2181, 0.0626, 0.6218], ["Te", "8f", 0.0753, 0.1877, 0.5509], ["Te", "8f", 0.097, 0.0727, 0.1792], ["Te", "8f", 0.1179, 0.4482, 0.6791], ["Te", "8f", 0.1324, 0.3021, 0.3208], ["Te", "8f", 0.1532, 0.1771, 0.8209], ["Te", "8f", 0.1746, 0.4376, 0.9492]], "relaxed_in": "r²SCAN+rVV10", "starting_structure": "a measured one from the Crystallography Open Database"}, "notes_on_the_results": {"notes": ["Band gap (CAM-B3LYP): 4.51 eV, direct, at Γ. Spin–orbit coupling, which is left out, may narrow this gap. In our tests on 257 tellurides, pooled over methods from PBE and r²SCAN to hybrids and G₀W₀, it took 0.2 eV off the gap in the median, and up to 0.6. r²SCAN+rVV10's own gap is 1.73 eV, and direct."]}, "run_times": {"this_calculation": ["CAM-B3LYP single point (48 atoms, 4 k-points): 9.1 min on 32 vCPUs (AMD EPYC)."]}}